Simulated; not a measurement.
{"formula": "KPbLaBr6", "space_group": "P-31c", "property": "orbital make-up of the electronic states", "method": {"name": "r²SCAN+rVV10, with Löwdin's projections of the states", "program": "our DFT code", "known_error": "In our tests on 61 crystals, our DFT code and VASP agreed within 0.05 eV on a centre and 1 point on a share nine times in ten, but another choice of orbitals often changes a share by 10 to 60% of itself, and typically moves a centre by 0.1 eV, or by 0.3 for an early metal's d and 0.7 for a metal's p."}, "notes": ["Our DFT code projects the states on free atoms' orbitals, made orthogonal by Löwdin's method, and our own script averages over energy, so counts and shares are approximate.", "A shell's centre is the mean energy of the middle 80% of its filled states, over all its element's atoms, and its marks are the means around their 10% and 90% points. Its count includes its share of the bonds, so a formally empty shell has one too.", "Energies are from the valence-band top, and states are counted down to −12 eV, or −17 for K 3p, Pb 6s, Pb 6p, La 5d and Br 4p. A shell may have gaps between its marks, so its centre is a mean and needn't be a level. Weight in a distant band can pull a mark far out, and the centre too.", "The shares of the highest filled and the lowest empty state are means over any states that are degenerate with them. Those within 0.3 eV can differ, since a flatter band nearby can outweigh that state.", "The rest of the states lies in shells that aren't named, such as most elements' outer s, or in no orbital, as between the atoms. Most metals' empty p shells aren't projected on, so their neighbours' counts and shares take in part of that weight.", "The d shell of La is wide enough to take in part of the neighbours' states, so its weight in the filled states can be too high.", "The f shell of La is empty in the free atom, so its count is mixed in from other states, and its weight in the filled states depends much on the projection.", "r²SCAN puts the empty f levels of La too low, so their share of the lowest empty states can be too high.", "These states are calculated without spin–orbit coupling, which would split Br 4p and Pb 6p.", "The remaining notes are on the crystal's structure and ground state.", "Without spin–orbit coupling, the gap in r²SCAN+rVV10 of a halide of Tl or Pb is typically about 10% too narrow.", "With spin–orbit coupling a gap in r²SCAN+rVV10 is usually too narrow, so it needn't be nearer the real one than the gap without."], "structure": {"cell": {"a": 7.709, "c": 13.416}, "sites": [["K", "2b", 0, 0, 0], ["Pb", "2c", "1/3", "2/3", 0.25], ["La", "2d", "2/3", "1/3", 0.25], ["Br", "12i", 0.0075, 0.364, 0.6257]], "relaxed_in": "r²SCAN+rVV10", "starting_structure": "a calculated one from the Alexandria database"}, "values": {"filled_shells": {"K 3p": {"electrons_per_atom": 6.0, "centre_eV": -11.92, "lower_mark_eV": -12.0, "upper_mark_eV": -11.9}, "Pb 6s": {"electrons_per_atom": 2.0, "centre_eV": -5.96, "lower_mark_eV": -7.2, "upper_mark_eV": -0.1}, "Pb 6p": {"electrons_per_atom": 1.3, "centre_eV": null, "lower_mark_eV": null, "upper_mark_eV": -1.6}, "La 5d": {"electrons_per_atom": 1.6, "centre_eV": null, "lower_mark_eV": null, "upper_mark_eV": -0.8}, "La 4f": {"electrons_per_atom": 0.2, "centre_eV": -0.89, "lower_mark_eV": -1.5, "upper_mark_eV": -0.2}, "Br 4p": {"electrons_per_atom": 5.5, "centre_eV": -1.26, "lower_mark_eV": -2.3, "upper_mark_eV": -0.5}}, "shares_within_0.3_eV_of_the_valence_band_top_percent": {"Br 4p": 78, "Pb 6s": 17, "La 5d": 3, "La 4f": 1, "the rest": 1}, "shares_within_0.3_eV_of_the_conduction_band_bottom_percent": {"La 4f": 96, "Br 4p": 2, "Pb 6p": 1, "the rest": 1}, "shares_of_the_highest_filled_state_percent": {"Br 4p": 79, "Pb 6s": 16, "La 5d": 2, "La 4f": 1, "the rest": 1}, "shares_of_the_lowest_empty_state_percent": {"La 4f": 94, "Pb 6p": 4, "Br 4p": 1, "the rest": 1}}, "ground_state": {"method": "r²SCAN+rVV10", "program": "our DFT code", "energy_above_hull_meV_per_atom": 67, "magnetic_order": "none"}, "notes_on_the_results": {"notes": ["Part of Pb 6p lies far down, among the s bands, which pull its lower mark down to −13.4 eV, and can pull its centre too, which comes out at −3.34 eV, so neither is given as a value.", "Part of La 5d lies far down, among the s bands, which pull its lower mark down to −13.1 eV, and can pull its centre too, which comes out at −2.83 eV, so neither is given as a value.", "The highest energy at which K 3p holds most of the states is −11.87 eV, and the next band begins 5.15 eV above that."]}, "run_times": {"this_property": ["Our DFT code, r²SCAN+rVV10 single point with density of states (18 atoms, 48 k-points, 405-point k-mesh for the density of states): 32 s on 16 vCPUs (Intel Xeon)."]}}